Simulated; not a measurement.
{"formula": "Ca2Ir3AgGe4", "space_group": "P-4m2", "property": "electric field gradients and quadrupole couplings", "method": {"name": "r²SCAN", "program": "dft", "known_error": "These runs use's own PAW data, which differ from the ground state's."}, "notes": ["The gradients are for atoms at rest. Vzz is the tensor's principal value of largest size. A coupling is the size of eQVzz/h, for the isotope's tabulated quadrupole moment Q (Stone, IAEA, INDC(NDS)-0833, 2021). A site's number counts its element's sites in the structure's order.", "Spin–orbit coupling is left out, which can move the gradients at and beside Ir. In our tests it moved some heavy elements' by next to nothing, and Bi's in Bi₂Se₃ by over half."], "caution": "Some of these results are doubtful; see the notes after them.", "values": {"sites": {"Ca": {"Vzz_1e21_V_per_m2": 1.37, "asymmetry": 0.49, "isotope": "43Ca", "quadrupole_coupling_size_MHz": 1.35, "highest_NQR_line_MHz": 0.282}, "Ir1": {"Vzz_1e21_V_per_m2": -2.89, "asymmetry": 0.0, "Vzz_axis": "along c", "isotope": "191Ir", "quadrupole_coupling_size_MHz": 56.9, "highest_NQR_line_MHz": 28.5}, "Ir2": {"Vzz_1e21_V_per_m2": -6.85, "asymmetry": 0.39, "Vzz_axis": "along c (towards a neighbouring Ge)", "isotope": "191Ir", "quadrupole_coupling_size_MHz": 135, "highest_NQR_line_MHz": 69.3}, "Ag": {"Vzz_1e21_V_per_m2": 9.01, "asymmetry": 0.0}, "Ge1": {"Vzz_1e21_V_per_m2": -4.27, "asymmetry": 0.0, "isotope": "73Ge", "quadrupole_coupling_size_MHz": 20.3, "highest_NQR_line_MHz": 3.38}, "Ge2": {"Vzz_1e21_V_per_m2": -5.31, "asymmetry": 0.0, "isotope": "73Ge", "quadrupole_coupling_size_MHz": 25.2, "highest_NQR_line_MHz": 4.19}, "Ge3": {"Vzz_1e21_V_per_m2": 6.58, "asymmetry": 0.76, "isotope": "73Ge", "quadrupole_coupling_size_MHz": 31.2, "highest_NQR_line_MHz": 4.95}}}, "structure": {"cell": {"a": 4.269, "c": 10.184}, "sites": [["Ca", "2g", 0, 0.5, 0.2578], ["Ir", "1a", 0, 0, 0], ["Ir", "2g", 0, 0.5, 0.6249], ["Ag", "1b", 0.5, 0.5, 0], ["Ge", "1c", 0.5, 0.5, 0.5], ["Ge", "1d", 0, 0, 0.5], ["Ge", "2g", 0, 0.5, 0.8626]], "relaxed_in": "r²SCAN", "starting_structure": "a calculated one from the Alexandria database"}, "ground_state": {"method": "r²SCAN", "program": "dft", "energy_above_hull_meV_per_atom": 100, "magnetic_order": "none"}, "notes_on_the_results": {"notes": ["By Löwdin's projections in the DFT code, Ir1's d orbitals hold 8.17 electrons, and dxy + dx²−y² − (dxz + dyz)/2 − dz² is −0.14, with z along the axis of Vzz; Ir2's d orbitals hold 8.16 electrons, and dxy + dx²−y² − (dxz + dyz)/2 − dz² is −0.02, with z along the axis of Vzz. These counts move charge from anions to cations, so they compare only between sites with like neighbours, and to about 0.03 electron. A positive imbalance makes Vzz more positive, but uneven p orbitals, which aren't counted, often outweigh it.", "The gradient at Ir1 and Ir2 is less sure than the known error says.", "At Ca, Ag, Ge1, Ge2 and Ge3, a coarser mesh of k-points may change the gradient by up to a quarter, or by 0.04 × 10²¹ V/m² where it is small."]}, "run_times": {"this_property": ["r²SCAN single point with electric field gradients (10 atoms, 2,250 k-points): 3.6 min on 4 vCPUs (Intel Xeon).", "r²SCAN single point with electric field gradients on a coarser k-mesh as a check (10 atoms, 968 k-points): 49 s on 4 vCPUs (Intel Xeon).", "r²SCAN single point (10 atoms, 486 k-points): 64 s on 4 vCPUs (Intel Xeon).", "Together these used 22 vCPU-minutes."]}}